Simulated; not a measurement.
{"formula": "NbRh4In3", "space_group": "I4/mmm", "property": "relaxed structure and formation energy", "method": {"name": "r²SCAN", "program": "dft", "known_error": "On alloys and other crystals with few anions or none in our tests, it missed measured formation enthalpies by 0.05 eV per atom and volumes by 1.5% on average. Its competing phases and elements may have used any of our builds. Put on one zero, their energies agreed within 0.13 meV per atom in nine of ten, but about one magnetic run in fifty ended in another state."}, "notes": ["A learned potential took the relaxation's first steps, and DFT finished it. No distortion of lower symmetry was looked for, except any that an order of spins or orbitals brings, so the crystal may be unstable against one.", "The hull is built from a list of measured and predicted phases of these elements, in the same method. Most of those were relaxed by a learned potential and then loosely by DFT, which in a few left the potential's cell as it was.", "In our tests the cohesive energies of 22 transition metals missed by 0.4 eV per atom on average, and a compound carries its elements' errors in proportion.", "The states at the Fermi level are averaged over about 0.1 eV.", "A label such as In1 counts that element's sites, in the structure's order.", "The formation energy is relative to bcc Nb, fcc Rh and tetragonal In.", "Our list of phases has no other structure of this formula, so none was compared."], "values": {"formation_energy_eV_per_atom": -0.533, "energy_above_hull_meV_per_atom": 0, "cohesive_energy_eV_per_atom": 4.96, "band_gap_eV": 0.0, "states_at_fermi_level_per_eV_per_atom": 0.21, "unenhanced_sommerfeld_coefficient_mJ_per_K2_per_mol_of_atoms": 0.49, "density_g_per_cm3": 10.79, "volume_Å3_per_atom": 16.33, "magnetic_order": "none", "dimensions_of_bonding": 3, "is_polar": false, "nearest_neighbours_Å": {"Nb–Rh": 2.73, "Rh–In": 2.73}, "neighbours": {"Nb": "8 Rh at 2.73 Å and 4 In at 3.03 Å [distorted cuboctahedron]", "Rh": "2 Nb at 2.73 Å, 6 In (2 at 2.73, 2 at 2.82 and 2 at 2.84 Å) and 4 Rh at 3.03 Å", "In1": "8 Rh at 2.73 Å and 4 Nb at 3.03 Å [cuboctahedron]", "In2": "8 Rh (4 at 2.82 and 4 at 2.84 Å) and 4 In at 3.03 Å [cuboctahedron]"}, "lowest_mixture_of_other_formulas": [{"formula": "Rh5In6", "space_group": "P-3m1", "share_of_atoms": 0.5, "formation_energy_eV_per_atom": -0.512, "structure_is_from": "our own calculations"}, {"formula": "Rh2NbIn", "space_group": "I4/mmm", "share_of_atoms": 0.409, "formation_energy_eV_per_atom": -0.525, "structure_is_from": "OQMD"}, {"formula": "NbRh3", "space_group": "P6_3/mmc", "share_of_atoms": 0.091, "formation_energy_eV_per_atom": -0.582, "structure_is_from": "the Materials Project"}], "energy_above_that_mixture_meV_per_atom": -10}, "structure": {"cell": {"a": 4.291, "c": 14.184}, "sites": [["Nb", "2a", 0, 0, 0], ["Rh", "8g", 0, 0.5, 0.1196], ["In", "2b", 0, 0, 0.5], ["In", "4e", 0, 0, 0.2512]], "relaxed_in": "r²SCAN", "before_relaxation": {"source": "a calculated one from the Alexandria database", "space_group": "I4/mmm", "cell": {"a": 4.318, "c": 14.386}, "sites": [["Nb", "2a", 0, 0, 0], ["Rh", "8g", 0, 0.5, 0.1197], ["In", "2b", 0, 0, 0.5], ["In", "4e", 0, 0, 0.2511]]}}, "notes_on_the_results": {"notes": ["The relaxed crystal is itself among the listed phases, one from Alexandria.", "No lower state came from starting with parallel spins.", "It has no gap, as the valence and conduction bands overlap, by at least 0.61 eV."]}, "run_times": {"relaxation_and_ground_state": ["The learned potential PET-MAD, first guess at the structure, which DFT may not use (8 atoms): 17 s on 4 vCPUs (AMD EPYC).", "r²SCAN single point, 5 runs (8 atoms): from 7 s (243 k-points, light settings) to 13 s (800 k-points) on 4 vCPUs (AMD EPYC), summing to 49 s.", "r²SCAN relaxation (8 atoms, 288 k-points, 6 steps): 16 s on 4 vCPUs (AMD EPYC).", "r²SCAN single point with band energies, 3 runs (8 atoms, 400 k-points): from 9 s (bands at 15 k-points) to 33 s (bands at 172 k-points) on 4 vCPUs (AMD EPYC), summing to 52 s.", "r²SCAN single point with band energies (8 atoms, 400 k-points, bands at 545 k-points): 11 s on 16 vCPUs (AMD EPYC).", "Together these used 12 vCPU-minutes."]}}